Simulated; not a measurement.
{"formula": "Zr4InC2Te", "space_group": "P-6m2", "property": "plasma frequency and Fermi velocity", "method": {"name": "r²SCAN", "program": "The DFT code and BoltzTraP2 26.3.1", "known_error": "In our tests on 28 metals, its plasma frequencies missed the measured ones by 13% in the median and were mostly too high, most of all in the magnets Fe and FeSn, at 1.7 and 2.6 times the measured."}, "notes": ["BoltzTraP2 interpolated the bands from 1827 irreducible k-points. The sums over the Fermi surface are at 300 K, without spin–orbit coupling. The plasma frequency is Drude's, unscreened. All electrons are taken to have one mean free path λ, which isn't calculated. Correlations that make electrons heavier are left out."], "values": {"plasma_frequency_eV": 3.02, "rms_fermi_velocity_1e5_m_per_s": 5.7, "resistivity_times_mean_free_path_1e-16_ohm_m2": 31.5, "lowest_plasma_frequency_eV": 1.79, "highest_plasma_frequency_eV": 3.48, "resistivity_times_mean_free_path_along_best_axis_1e-16_ohm_m2": 24.0, "resistivity_times_mean_free_path_along_worst_axis_1e-16_ohm_m2": 84.1}, "structure": {"cell": {"a": 3.459, "c": 14.153}, "sites": [["Zr", "2g", 0, 0, 0.3467], ["Zr", "2h", "1/3", "2/3", 0.1753], ["In", "1a", 0, 0, 0], ["C", "2i", "2/3", "1/3", 0.2598], ["Te", "1d", "1/3", "2/3", 0.5]], "relaxed_in": "r²SCAN", "starting_structure": "a calculated one from the Open Quantum Materials Database"}, "ground_state": {"method": "r²SCAN", "program": "dft", "energy_above_hull_meV_per_atom": 29, "magnetic_order": "none"}, "notes_on_the_results": {"notes": ["The plasma frequency is 3.48 eV in the ab plane and 1.79 along c, with a root mean square of 3.02. On their own k-mesh, these sums have 0.20 states per eV and atom at the Fermi level.", "The resistivity times λ is 24.0 × 10⁻¹⁶ Ω m² in the ab plane and 84.1 along c, with a harmonic mean of 31.5."]}, "run_times": {"this_property": ["r²SCAN single point with band energies, 2 runs (8 atoms, 363 k-points): 15 s (bands at 72 k-points) and 23 s (bands at 120 k-points) on 4 vCPUs (AMD EPYC).", "r²SCAN single point with band energies, 7 runs (8 atoms, 363 k-points): from 10 s (bands at 320 k-points) to 42 s (bands at 1,827 k-points) on 16 vCPUs (AMD EPYC), summing to 2.0 min.", "BoltzTraP2, band interpolation and Boltzmann transport, 5 runs (8 atoms, 7 bands): from 5 s (120 irreducible k-points) to 29 s (1,827 irreducible k-points) on 4 vCPUs (AMD EPYC), summing to 63 s.", "Together these used 39 vCPU-minutes."]}}